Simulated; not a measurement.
{"formula": "Na3Tl3CrBr8", "space_group": "C2/m", "property": "effective masses", "method": {"name": "r²SCAN+U+rVV10 without spin–orbit coupling or phonons, as the bare bands' conductivity masses, averaged over each edge's carriers at 300 K", "program": "The DFT code and BoltzTraP2 26.3.1"}, "notes": ["A carrier's mass is the harmonic mean over directions.", "The distance to the next band is the least at one k-point, among the states within 0.1 eV of the edge.", "A density-of-states mass is that of one band with both spins which would hold as many carriers.", "Spin–orbit coupling on its heavy atoms can change the masses markedly.", "The moments are held in their order, which a real crystal may have lost at 300 K. Another order, even of nearly the same energy, can halve or double a heavy mass.", "These masses can depend strongly on the U, and with the same U two codes differed by a quarter in one of our tests. Real carriers in such a crystal may hop as small polarons, which are left out.", "Coordinates of k are in the reciprocal axes of the conventional cell.", "The remaining notes are on the crystal's structure and ground state.", "In our tests on five chlorides and bromides, the gap in r²SCAN with a U was up to 1.5 eV too narrow.", "r²SCAN+U+rVV10 can choose the wrong magnetic order, or give one to a crystal that really has none.", "With a U, an order of the d orbitals can distort a crystal far more than it really does."], "caution": "Some of these results are doubtful; see the notes after them.", "structure": {"cell": {"a": 14.684, "b": 8.366, "c": 9.099, "beta": 122.65}, "sites": [["Na", "2a", 0, 0, 0], ["Na", "4e", 0.25, 0.25, 0], ["Tl", "2d", 0, 0.5, 0.5], ["Tl", "4f", 0.25, 0.25, 0.5], ["Cr", "2b", 0, 0.5, 0], ["Br", "4i", 0.2375, 0, 0.2132], ["Br", "4i", 0.2559, 0, 0.7799], ["Br", "8j", 0.0101, 0.2789, 0.8092]], "relaxed_in": "r²SCAN+U+rVV10 (U = 1 eV on Cr)", "starting_structure": "a calculated one from the Alexandria database"}, "values": {"electron_mass_mₑ": 3.2, "electron_masses_by_direction_mₑ": {"along b": 2.1, "along c": 2.2, "normal to the bc plane": 44}, "electron_density_of_states_mass_mₑ": 2.8, "effective_density_of_conduction_states_at_300_K_per_cm3": 1.2e+20, "conduction_bottom_at": "near k = (0.01, 0.49, −0.5)", "distance_to_the_next_conduction_band_of_its_spin_eV": 1.18, "distance_to_the_conduction_bottom_of_the_other_spin_eV": 0.87, "hole_mass_mₑ": 6.4, "hole_masses_by_direction_mₑ": {"at 6° from a": 3.5, "along b": 9.8, "at 6° from the normal to the ab plane": 12}, "hole_density_of_states_mass_mₑ": 3.3, "effective_density_of_valence_states_at_300_K_per_cm3": 1.5e+20, "valence_top_at": "Γ", "distance_to_the_next_valence_band_of_its_spin_eV": 0.73, "distance_to_the_valence_top_of_the_other_spin_eV": 0.85}, "ground_state": {"method": "r²SCAN+U+rVV10", "program": "dft", "energy_above_hull_meV_per_atom": 45, "magnetic_order": "ferromagnetic", "kind_of_order_is_decided_in_this_method": false}, "notes_on_the_results": {"notes": ["The gap of these bands, 1.30 eV, is well under HSE06's, 2.81, but HSE06 can overstate the gaps of such compounds, so either may be the nearer.", "The remaining notes are on the crystal's structure and ground state.", "The crystal's relaxation began in space group R-3m with 15 atoms in the primitive cell, and didn't keep that symmetry.", "The magnetic order is undecided, since the lowest states are too close to rank with confidence. The spins lie 8.4 Å or more apart and hardly couple, so they would be paramagnetic at all but the lowest temperatures.", "The gap depends on the order: in r²SCAN+U+rVV10 and on the same k-points, another state, with opposed spins and no net moment, has a gap that is 0.09 eV wider."], "on_the_method": {"known_error": "We have no test on magnets or on bands as narrow as its electrons' and holes', whose masses depend strongly on the functional and the U, and whose real carriers often hop as small polarons."}}, "run_times": {"this_property": ["r²SCAN+U+rVV10 single point with band energies, 6 runs (15 atoms, 100 k-points, spin-polarised): from 9 s (bands at 1 k-point) to 88 s (bands at 320 k-points) on 16 vCPUs, summing to 4.3 min.", "BoltzTraP2, band interpolation and Boltzmann transport (15 atoms, 2 bands, 310 irreducible k-points): 2 s on 4 vCPUs (Intel Xeon).", "Together these used 69 vCPU-minutes."]}}